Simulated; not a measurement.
{"material": "amorphous SiO₂/largely crystalline HfO₂ with an oxide layer of Ti", "family": "dipole layers between amorphous silica and largely crystalline hafnia", "design": {"dopant": "Ti", "codopant": null, "share": 50}, "added_cations_1e14_per_cm2": {"Ti": 7.26}, "method": "Learned potentials made this structure. NEP89 quenched the two films, and PET-MAD relaxed them, and then, with every mass set to 25 u, melted the middle of the stack at 5000 K, held it at 3200 K for 4.5 ps, cooled it to 1400 K in 9 ps and then to 100 K, and relaxed it. r²SCAN at 500 eV (PAW, Γ point, dipole correction) then relaxed it for up to 12 steps, towards 0.12 eV/Å. Atoms tagged 0 stayed where the potentials put them, and those tagged 2 moved as one body. The undoped stacks' and crystalline oxides' values were calculated beforehand in the DFT code, with the same PAW files. A threshold shift is the vacuum step of a blank, which is the same stack with a layer of HfO₂, less this stack's.", "check_against_measurements": "This method missed its check: for six elements, differences between mean shifts were 0.32 V off, where 0.25 was allowed and predicting no change gives 0.44. That supports a large change's direction, and not its size. The other quantities are unchecked. Measured with Ti alone, in other stacks: about +0.25 V for 1 nm of its oxide (Maeng et al., Applied Physics Letters 96, 082905, 2010).", "limits": "There is no silicon channel, gate metal or fixed charge, and the layer was put at the interface by hand. The potentials have no explicit long-range electrostatics. PET-MAD's energies favour large dipoles more than r²SCAN's do, so it probably exaggerates differences between layers. The slab's free faces can set its gap. The melt's height is fixed by an assumed volume for each oxide, which the added thickness mostly repeats.", "note": "This is one small glass. Its step scatters from glass to glass by 0.6 to 1.2 V, depending on the layer, so only the mean of many is a prediction. A state's shares are as the DFT code divides it among the atoms, and another division would give other shares.", "zero_of_the_shifts": "The blank only adds HfO₂ to HfO₂, which should shift nothing, yet its vacuum step lies 0.26 ± 0.05 V from that of the stack with no layer, for an unknown cause. So the zero of these shifts is unsure by about that much, and those from the blank were mostly more negative than the measured ones. This layer's mean shift is negative from the blank and positive from the stack with no layer, so the calculation doesn't show which way it moves a threshold.", "threshold_shift_of_all_cells_V": {"mean": -0.029, "standard_error": 0.062, "cells": 127, "mean_from_the_stack_with_no_layer": 0.234}, "r2SCAN": {"vacuum_step_hafnia_less_silica_eV": -1.24, "slab_gap_eV": 3.268, "highest_filled_state_shares": {"O": 0.95, "Si": 0.0, "Hf": 0.04, "Ti": 0.0}, "lowest_empty_state_shares": {"O": 0.22, "Si": 0.0, "Hf": 0.02, "Ti": 0.75}, "threshold_shift_V": -0.687, "largest_force_left_eV_per_angstrom": 0.072, "dopants": {"Ti": {"effective_coordination_number": 4.44, "oxygen_bond_angstrom": 1.882, "share_of_its_oxygens_on_Si": 0.29, "share_of_its_oxygens_on_Hf": 0.74}}, "Si_O_Si_bridges": 41, "oxygens_on_one_Si": 14, "O_O_bonds": 0}, "structure_from_the_learned_potentials": {"cell_angstrom": [10.5, 10.5, 29.0], "elements": "O O O O Si O O Si Si Si O O Si O O O O Si Si O O O O O Si Si O Si O O O O O Si Si Si O Si Si Si Si O O O O O O Si O O O O O O O O O O Si Si Si O O Si O O Si O O O Si O O O O O Hf O O Hf O O O O Hf O O O O O O O Hf O Hf O Hf O O Hf O O Hf Hf Hf Hf O Hf Hf O O Hf O O Hf O O O O O O Hf Hf O Hf O O O O O Hf Hf Hf O O Hf O Hf O O Hf O O O O O Ti O O O Ti Ti O O O Ti O O O O Ti Ti O Ti O O Ti O", "tags": "101101000001100010010001011001010111111110001101100101011110111010010001211112222122122111112211122211121112211212122121211121121212222212211222111111111111111111111111", "positions_angstrom": [[1.134, 5.483, 10.491], [8.428, 9.501, 7.457], [1.243, 2.469, 9.675], [1.245, 6.386, 12.827], [6.46, 1.243, 5.981], [8.993, 7.501, 12.026], [7.334, 5.438, 5.698], [0.918, 10.482, 6.495], [5.293, 10.36, 8.226], [8.407, 6.592, 6.156], [3.147, 2.494, 6.064], [7.917, 2.323, 14.495], [8.569, 6.098, 11.265], [2.041, 4.934, 6.034], [6.105, 4.55, 7.948], [6.341, 0.931, 7.573], [5.339, 10.266, 9.834], [0.314, 2.493, 8.308], [7.405, 8.448, 8.153], [1.956, 9.898, 10.095], [0.814, 1.424, 7.218], [8.409, 8.034, 5.326], [5.873, 8.886, 7.764], [4.671, 5.222, 10.156], [0.693, 5.272, 6.902], [6.101, 8.988, 10.539], [5.387, 1.151, 12.213], [3.574, 0.929, 6.109], [9.287, 2.164, 8.701], [5.36, 2.815, 9.926], [3.861, 0.274, 7.585], [3.674, 9.529, 12.246], [2.281, 0.068, 5.597], [0.603, 9.478, 9.3], [4.349, 7.658, 18.141], [0.685, 5.096, 11.997], [4.438, 6.541, 12.496], [0.3, 6.422, 9.494], [9.054, 1.326, 10.104], [6.717, 3.321, 14.011], [2.233, 10.02, 11.692], [7.872, 6.982, 7.648], [10.147, 10.115, 5.547], [5.003, 0.852, 5.311], [6.434, 9.168, 12.1], [0.289, 7.99, 9.799], [0.218, 3.897, 7.567], [6.181, 2.183, 11.229], [1.846, 1.075, 11.998], [9.927, 5.966, 6.131], [1.153, 6.205, 8.13], [6.955, 5.969, 11.318], [7.592, 0.254, 5.321], [5.161, 10.491, 16.793], [3.555, 4.084, 8.075], [7.507, 1.419, 10.576], [1.377, 8.841, 12.498], [6.569, 3.318, 12.367], [0.982, 2.271, 11.306], [6.264, 4.364, 6.316], [5.327, 6.306, 11.151], [9.84, 10.409, 9.773], [9.219, 6.023, 9.757], [4.898, 4.13, 8.988], [9.89, 1.949, 11.356], [6.743, 2.852, 5.866], [3.355, 4.049, 6.449], [1.273, 3.598, 12.215], [0.94, 9.397, 7.699], [4.732, 4.597, 5.761], [8.635, 9.6, 5.848], [7.497, 8.656, 9.752], [4.534, 9.573, 21.874], [5.544, 7.746, 19.325], [3.421, 1.011, 15.372], [5.178, 7.826, 16.754], [9.992, 4.518, 18.361], [7.303, 0.827, 23.633], [2.005, 9.571, 21.667], [0.763, 2.573, 23.256], [7.303, 7.829, 23.645], [7.54, 9.15, 17.822], [7.303, 4.322, 23.64], [4.86, 4.327, 23.682], [0.236, 9.955, 15.693], [4.859, 7.821, 23.684], [4.538, 2.575, 21.868], [0.05, 9.433, 19.108], [8.421, 0.572, 20.004], [9.007, 2.545, 18.485], [0.898, 4.191, 19.71], [0.804, 1.2, 19.733], [6.008, 2.574, 23.262], [9.781, 9.573, 21.876], [3.079, 7.654, 13.456], [2.76, 7.885, 20.112], [8.649, 2.189, 16.29], [4.861, 0.826, 23.684], [7.254, 6.082, 21.684], [6.006, 9.573, 23.265], [0.468, 1.51, 15.301], [6.787, 2.206, 17.226], [2.32, 2.668, 19.405], [0.758, 6.074, 23.258], [7.057, 2.492, 19.375], [2.075, 9.755, 19.502], [10.435, 8.165, 16.712], [3.42, 7.823, 22.153], [6.002, 6.074, 23.265], [0.858, 5.528, 17.059], [6.084, 4.237, 19.267], [8.667, 7.825, 22.167], [9.528, 5.028, 12.096], [7.253, 9.575, 21.68], [7.058, 5.895, 19.58], [4.537, 6.076, 21.865], [10.115, 4.327, 23.687], [0.122, 6.562, 19.188], [2.056, 7.827, 23.631], [3.225, 0.824, 20.008], [9.783, 6.077, 21.872], [2.084, 5.956, 19.578], [6.718, 9.544, 19.628], [3.631, 2.46, 17.524], [3.423, 4.325, 22.15], [9.405, 0.39, 17.019], [8.552, 4.566, 19.989], [2.01, 2.576, 21.667], [3.47, 6.324, 18.155], [2.056, 4.32, 23.624], [9.413, 7.914, 18.413], [3.425, 0.824, 22.151], [8.671, 4.326, 22.165], [10.116, 0.825, 23.685], [9.786, 2.577, 21.873], [0.761, 9.571, 23.257], [1.07, 2.842, 17.653], [8.673, 0.825, 22.162], [2.056, 0.822, 23.621], [5.176, 7.693, 10.323], [8.371, 5.866, 15.595], [2.007, 6.08, 21.672], [10.114, 7.822, 23.689], [7.258, 2.579, 21.678], [9.18, 4.102, 16.407], [7.553, 7.658, 15.504], [5.422, 10.129, 13.239], [9.785, 9.28, 14.111], [7.16, 4.835, 14.477], [10.076, 6.544, 14.7], [1.138, 6.778, 15.865], [9.84, 0.762, 18.869], [3.355, 8.991, 17.99], [8.154, 7.844, 20.052], [4.348, 8.965, 14.557], [3.514, 9.772, 16.093], [2.679, 6.451, 15.013], [1.91, 8.835, 15.242], [5.416, 2.844, 14.912], [6.589, 10.169, 14.661], [4.999, 1.854, 16.442], [10.304, 7.859, 13.169], [3.316, 4.32, 20.055], [1.908, 1.838, 16.386], [1.779, 0.174, 17.182], [5.955, 0.846, 19.535], [6.524, 8.979, 16.128], [8.271, 6.12, 17.822]]}, "structure_after_r2SCAN": {"cell_angstrom": [10.5, 10.5, 29.0], "elements": "O O O O Si O O Si Si Si O O Si O O O O Si Si O O O O O Si Si O Si O O O O O Si Si Si O Si Si Si Si O O O O O O Si O O O O O O O O O O Si Si Si O O Si O O Si O O O Si O O O O O Hf O O Hf O O O O Hf O O O O O O O Hf O Hf O Hf O O Hf O O Hf Hf Hf Hf O Hf Hf O O Hf O O Hf O O O O O O Hf Hf O Hf O O O O O Hf Hf Hf O O Hf O Hf O O Hf O O O O O Ti O O O Ti Ti O O O Ti O O O O Ti Ti O Ti O O Ti O", "tags": "101101000001100010010001011001010111111110001101100101011110111010010001211112222122122111112211122211121112211212122121211121121212222212211222111111111111111111111111", "positions_angstrom": [[1.151, 5.517, 10.506], [8.428, 9.501, 7.457], [1.233, 2.487, 9.68], [1.286, 6.389, 12.858], [6.46, 1.243, 5.981], [8.986, 7.557, 11.94], [7.334, 5.438, 5.698], [0.918, 10.482, 6.495], [5.293, 10.36, 8.226], [8.407, 6.592, 6.156], [3.147, 2.494, 6.064], [7.926, 2.516, 14.277], [8.58, 6.129, 11.228], [2.041, 4.934, 6.034], [6.105, 4.55, 7.948], [6.341, 0.931, 7.573], [5.334, 10.265, 9.83], [0.314, 2.493, 8.308], [7.405, 8.448, 8.153], [1.99, 9.942, 10.033], [0.814, 1.424, 7.218], [8.409, 8.034, 5.326], [5.873, 8.886, 7.764], [4.692, 5.204, 10.173], [0.693, 5.272, 6.902], [6.107, 8.993, 10.525], [5.347, 1.233, 12.113], [3.574, 0.929, 6.109], [9.287, 2.164, 8.701], [5.339, 2.778, 9.826], [3.861, 0.274, 7.585], [3.661, 9.595, 12.236], [2.281, 0.068, 5.597], [0.617, 9.486, 9.291], [4.287, 7.787, 17.924], [0.697, 5.129, 12.006], [4.464, 6.57, 12.485], [0.319, 6.436, 9.491], [9.053, 1.32, 10.091], [6.688, 3.463, 13.803], [2.233, 10.054, 11.63], [7.872, 6.982, 7.648], [10.147, 10.115, 5.547], [5.003, 0.852, 5.311], [6.432, 9.215, 12.081], [0.313, 8.002, 9.799], [0.218, 3.897, 7.567], [6.18, 2.204, 11.117], [1.804, 1.082, 11.982], [9.927, 5.966, 6.131], [1.153, 6.205, 8.13], [6.971, 6.006, 11.291], [7.592, 0.254, 5.321], [5.1, 10.62, 16.643], [3.555, 4.084, 8.075], [7.498, 1.398, 10.524], [1.398, 8.813, 12.342], [6.56, 3.406, 12.168], [0.949, 2.294, 11.302], [6.264, 4.364, 6.316], [5.344, 6.315, 11.138], [9.859, 10.412, 9.78], [9.239, 6.02, 9.73], [4.898, 4.13, 8.988], [9.86, 1.969, 11.351], [6.743, 2.852, 5.866], [3.355, 4.049, 6.449], [1.251, 3.616, 12.212], [0.94, 9.397, 7.699], [4.732, 4.597, 5.761], [8.635, 9.6, 5.848], [7.505, 8.662, 9.748], [4.347, 9.768, 21.581], [5.404, 7.972, 19.174], [3.421, 1.153, 15.118], [5.278, 7.833, 16.653], [9.841, 4.73, 18.17], [7.116, 1.022, 23.341], [1.818, 9.766, 21.375], [0.576, 2.768, 22.963], [7.116, 8.024, 23.353], [7.459, 9.346, 17.566], [7.116, 4.517, 23.347], [4.673, 4.522, 23.39], [0.238, 10.128, 15.459], [4.672, 8.016, 23.392], [4.351, 2.77, 21.576], [-0.08, 9.609, 18.862], [8.27, 0.77, 19.726], [8.953, 2.731, 18.229], [0.741, 4.336, 19.462], [0.703, 1.376, 19.422], [5.821, 2.769, 22.97], [9.594, 9.768, 21.584], [3.104, 7.726, 13.382], [2.562, 8.065, 19.808], [8.671, 2.387, 16.051], [4.674, 1.021, 23.392], [7.067, 6.277, 21.392], [5.82, 9.768, 22.973], [0.461, 1.667, 15.052], [6.778, 2.38, 16.958], [2.217, 2.848, 19.137], [0.571, 6.269, 22.966], [6.963, 2.725, 19.088], [1.952, 9.934, 19.189], [10.517, 8.359, 16.55], [3.233, 8.018, 21.861], [5.815, 6.269, 22.973], [0.934, 5.724, 17.04], [5.947, 4.443, 18.941], [8.48, 8.02, 21.874], [9.537, 5.09, 12.102], [7.066, 9.77, 21.388], [6.87, 6.114, 19.29], [4.35, 6.27, 21.573], [9.928, 4.522, 23.394], [-0.105, 6.728, 18.979], [1.869, 8.022, 23.339], [3.102, 0.996, 19.712], [9.596, 6.272, 21.58], [1.919, 6.132, 19.254], [6.575, 9.787, 19.349], [3.618, 2.617, 17.246], [3.236, 4.52, 21.858], [9.373, 0.563, 16.758], [8.354, 4.732, 19.708], [1.823, 2.771, 21.375], [3.434, 6.45, 17.964], [1.869, 4.516, 23.332], [9.269, 8.116, 18.152], [3.238, 1.019, 21.858], [8.484, 4.521, 21.873], [9.929, 1.02, 23.392], [9.598, 2.772, 21.58], [0.574, 9.766, 22.965], [1.072, 3.03, 17.359], [8.486, 1.02, 21.87], [1.869, 1.016, 23.329], [5.182, 7.699, 10.31], [8.254, 6.034, 15.378], [1.82, 6.275, 21.379], [9.927, 8.017, 23.397], [7.071, 2.774, 21.386], [9.175, 4.325, 16.18], [7.553, 7.87, 15.221], [5.42, 10.245, 13.156], [9.795, 9.402, 13.9], [7.075, 4.995, 14.244], [10.042, 6.681, 14.62], [1.113, 6.918, 15.768], [9.72, 0.925, 18.618], [3.277, 9.098, 17.694], [8.017, 8.047, 19.77], [4.466, 9.026, 14.515], [3.47, 9.957, 15.88], [2.72, 6.675, 15.03], [1.929, 9.073, 14.958], [5.39, 2.974, 14.675], [6.576, 10.425, 14.543], [4.992, 1.989, 16.21], [10.307, 7.924, 13.062], [3.157, 4.511, 19.765], [1.906, 2.028, 16.126], [1.761, 0.358, 16.948], [5.837, 1.093, 19.252], [6.442, 9.098, 15.898], [8.124, 6.325, 17.537]]}, "run_times": ["melt and quench of 2 cells with the learned potential PET-MAD, 64 runs (168 atoms): 2,288 to 5,323 s each on 4 vCPUs (AMD EPYC, Intel Xeon).", "r²SCAN relaxation, 128 runs (168 atoms): 71 to 881 s each on 16 vCPUs (AMD EPYC, Intel Xeon).", "HSE06 single point, 4 runs (168 atoms): 429 to 846 s each on 16 vCPUs (AMD EPYC, Intel Xeon)."]}